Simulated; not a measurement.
{"formula": "NaNi4P3", "space_group": "P4/mmm", "property": "orbital make-up of the electronic states", "method": {"name": "r²SCAN, with Löwdin's projections of the states", "program": "our DFT code", "known_error": "In our tests on 61 crystals, our DFT code and VASP agreed within 0.05 eV on a centre and 1 point on a share nine times in ten, but another choice of orbitals often changes a share by 10 to 60% of itself, and typically moves a centre by 0.1 eV, or by 0.3 for an early metal's d and 0.7 for a metal's p."}, "notes": ["Our DFT code projects the states on free atoms' orbitals, made orthogonal by Löwdin's method, and our own script averages over energy, so counts and shares are approximate.", "A shell's centre is the mean energy of the middle 80% of its filled states, over all its element's atoms, and its marks are the means around their 10% and 90% points. Its count includes its share of the bonds, so a formally empty shell has one too.", "Energies are from the Fermi level, and states are counted down to −12 eV, or −17 for P 3p. A shell may have gaps between its marks, so its centre is a mean and needn't be a level. Weight in a distant band can pull a mark far out, and the centre too.", "Densities of states are of both spins, and are converged to about 5%, except beside narrow peaks and in dips. Those at the Fermi level are averaged over about 0.1 eV, so beside a steep edge they take in its tail.", "The rest of the states lies in shells that aren't named, such as most elements' outer s, or in no orbital, as between the atoms. Most metals' empty p shells aren't projected on, so their neighbours' counts and shares take in part of that weight."], "structure": {"cell": {"a": 3.784, "c": 7.146}, "sites": [["Na", "1a", 0, 0, 0], ["Ni", "4i", 0, 0.5, 0.3217], ["P", "1b", 0, 0, 0.5], ["P", "2h", 0.5, 0.5, 0.158]], "relaxed_in": "r²SCAN", "starting_structure": "a calculated one from the Alexandria database"}, "values": {"filled_shells": {"Ni 3d": {"electrons_per_atom": 8.9, "centre_eV": -2.49, "lower_mark_eV": -4.6, "upper_mark_eV": -1.0}, "P 3p": {"electrons_per_atom": 3.9, "centre_eV": -5.1, "lower_mark_eV": -7.4, "upper_mark_eV": -1.6}}, "states_at_the_fermi_level_per_eV_per_atom": 0.58, "mean_states_per_eV_per_atom_in_ranges_from_the_fermi_level": {"−1.5 to 0 eV": 0.63, "−0.3 to 0 eV": 0.62, "0 to 0.3 eV": 0.56, "0 to 1.5 eV": 0.39}, "shares_at_the_fermi_level_percent": {"Ni 3d": 62, "P 3p": 28, "the rest": 9}, "states_at_the_fermi_level_per_eV_per_atom_of_its_element": {"Ni 3d": 0.72, "P 3p": 0.44}}, "ground_state": {"method": "r²SCAN", "program": "our DFT code", "energy_above_hull_meV_per_atom": 2, "magnetic_order": "none"}, "notes_on_the_results": {"notes": ["Within 1.5 eV of the Fermi level the density of states, per eV and atom and averaged over about 0.1 eV, is highest (1.42) at the lower end of that range. Within 1.5 eV of the Fermi level it is lowest (0.28) at the upper end of that range."]}, "run_times": {"this_property": ["Our DFT code, r²SCAN single point with density of states (8 atoms, 405 k-points, 2,601-point k-mesh for the density of states): 43 s on 4 vCPUs (Intel Xeon)."]}}